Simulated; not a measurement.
{"formula": "HgGa4As4S", "space_group": "R3m", "property": "Seebeck coefficient against doping and temperature", "of": {"carriers": "holes"}, "method": {"name": "Boltzmann equation at a constant relaxation time, on r²SCAN's bands with spin–orbit coupling", "program": "The DFT code and BoltzTraP2 26.3.1", "known_error": "In our tests on 18 doped crystals with gaps under 1 eV in r²SCAN, it missed 76 measured coefficients by 24 μV/K in the median, and nine in ten by under 100. Our checks add no k-points between the lines that a note describes, so a value can occasionally be off by several times what they show, above all where many bands cross near an edge, as in a supercell."}, "notes": ["Each mass is that of one parabolic band with as many holes and the same conductivity or Seebeck coefficient. Those are of the holes alone, and count the undoped crystal's own among them.", "The values without an axis are for grains of all orientations side by side.", "While one sign of carrier conducts, the coefficient depends on how the relaxation time changes with energy, and not on its length. The second set of values has scattering in proportion to the density of states, which in doped crystals missed measurements by more, nearly always falling short, and sometimes had the wrong sign.", "Doping only moves the Fermi level in the static crystal's bands, which is crude at 10²¹ per cm³. Phonon drag and polarons are left out, and whether the crystal can be so doped or so heated isn't calculated."], "caution": "Some of these results are doubtful; see the notes after them.", "values": {"net_doping_per_cm3": [1e+18, 1e+19, 1e+20, 1e+21], "seebeck_coefficient_microvolt_per_K": {"300 K": [350, 185, 87, 38], "600 K": [503, 316, 164, 72], "900 K": [280, 397, 227, 104]}, "seebeck_coefficient_with_scattering_by_density_of_states_microvolt_per_K": {"300 K": [245, 78, 31, 12], "600 K": [339, 190, 68, 26], "900 K": [-365, 176, 112, 42]}, "seebeck_coefficient_by_axis_microvolt_per_K": {"a": {"300 K": [346, 183, 85, 35], "600 K": [499, 312, 160, 67], "900 K": [333, 392, 220, 98]}, "c": {"300 K": [386, 210, 99, 51], "600 K": [533, 350, 196, 95], "900 K": [null, 434, 270, 128]}}, "conductivity_over_relaxation_time_1e18_per_ohm_m_s": {"300 K": [0.09, 0.75, 4.9, 37], "600 K": [0.059, 0.56, 4.7, 37], "900 K": [0.071, 0.48, 4.4, 36]}, "conductivity_over_relaxation_time_by_axis_1e18_per_ohm_m_s": {"a": {"300 K": [0.12, 1.0, 6.6, 45], "600 K": [0.079, 0.75, 6.2, 45], "900 K": [0.087, 0.63, 5.7, 43]}, "c": {"300 K": [0.021, 0.2, 1.6, 20], "600 K": [0.018, 0.17, 1.6, 21], "900 K": [0.038, 0.18, 1.8, 21]}}, "undoped_seebeck_coefficient_microvolt_per_K": {"300 K": -689, "600 K": -389, "900 K": -264}, "undoped_seebeck_coefficient_with_scattering_by_density_of_states_microvolt_per_K": {"300 K": -989, "600 K": -496, "900 K": -322}, "undoped_seebeck_coefficient_by_axis_microvolt_per_K": {"a": {"300 K": -581, "600 K": -337, "900 K": -225}, "c": {"300 K": -974, "600 K": -513, "900 K": -351}}, "undoped_conductivity_over_relaxation_time_1e18_per_ohm_m_s": {"300 K": 7.6e-06, "600 K": 0.0073, "900 K": 0.095}, "undoped_conductivity_over_relaxation_time_by_axis_1e18_per_ohm_m_s": {"a": {"300 K": 8.2e-06, "600 K": 0.0077, "900 K": 0.098}, "c": {"300 K": 6.3e-06, "600 K": 0.0065, "900 K": 0.087}}, "undoped_carriers_of_each_sign_per_cm3": {"300 K": 13000000000000.0, "600 K": 1.6e+16, "900 K": 2.4e+17}, "fermi_level_below_the_valence_band_top_eV": {"300 K": [-0.04, 0.03, 0.14, 0.41], "600 K": [-0.16, -0.04, 0.12, 0.4], "900 K": [-0.31, -0.13, 0.07, 0.38]}, "conductivity_mass_in_electron_masses": {"300 K": [0.31, 0.38, 0.57, 0.76], "600 K": [0.48, 0.5, 0.6, 0.77], "900 K": [0.59, 0.59, 0.65, 0.78]}, "seebeck_mass_in_electron_masses": {"300 K": [0.33, 0.39, 0.66, 1.3], "600 K": [0.55, 0.58, 0.75, 1.2], "900 K": [0.74, 0.76, 0.87, 1.3]}, "highest_power_factor_over_relaxation_time_1e10_W_per_m_K2_s": {"300 K": 5.3, "600 K": 19, "900 K": 39}, "doping_at_that_power_factor_per_cm3": {"300 K": 1e+21, "600 K": 1e+21, "900 K": 1e+21}, "seebeck_coefficient_at_that_power_factor_microvolt_per_K": {"300 K": 38, "600 K": 72, "900 K": 104}, "with_a_coefficient_of_at_least_100_microvolt_per_K": {"highest_power_factor_over_relaxation_time_1e10_W_per_m_K2_s": {"300 K": 3.6, "600 K": 17}, "doping_at_that_power_factor_per_cm3": {"300 K": 7e+19, "600 K": 4e+20}, "seebeck_coefficient_at_that_power_factor_microvolt_per_K": {"300 K": 100, "600 K": 100}}, "gap_of_these_bands_eV": 0.59}, "structure": {"cell": {"a": 4.024, "c": 49.834}, "sites": [["Hg", "3a", 0, 0, 0], ["Ga", "3a", 0, 0, 0.1982], ["Ga", "3a", 0, 0, 0.4004], ["Ga", "3a", 0, 0, 0.5968], ["Ga", "3a", 0, 0, 0.7993], ["As", "3a", 0, 0, 0.0511], ["As", "3a", 0, 0, 0.2475], ["As", "3a", 0, 0, 0.4497], ["As", "3a", 0, 0, 0.8486], ["S", "3a", 0, 0, 0.6426]], "relaxed_in": "r²SCAN", "starting_structure": "a calculated one, made by putting other elements into a structure from the Materials Project or the Crystallography Open Database and relaxing it with the learned potential PET-OMat"}, "ground_state": {"method": "r²SCAN", "program": "dft", "energy_above_hull_meV_per_atom": 13, "magnetic_order": "none"}, "notes_on_the_results": {"notes": ["The undoped crystal's own electrons and holes change the coefficient by 10 μV/K or more up to 10¹⁸ per cm³ at 900 K, and the second set's often at heavier doping and lower temperature too. Those values hang on the gap, and on giving electrons and holes the same relaxation time. r²SCAN usually makes a gap too narrow. HSE06 gives these bands a gap of 1.01 eV.", "The bands have a gap of 0.59 eV, against a gap of 0.68 eV without spin–orbit coupling.", "The sums count the calculated bands' states within 1.2 eV of the band edges, with BoltzTraP2's limit on the Fermi function's argument (fd._FD_XMAX) set to 60. For the second set, our script finds the mean squared velocity at each energy in bins of 0.005 meV, on up to eight randomly shifted k-meshes.", "BoltzTraP2 interpolated the bands from 619 k-points that symmetry leaves distinct, and misses further points near the edges by about 1 meV. The crystal's lattice planes lie up to 16.6 Å apart, so each k-point near a band edge was put on a line of 16 across the zone, at right angles to those planes. As a check, the sums were repeated with lines of half as many, and with a Fourier series that is smoother from one line to the next, each time with other random shifts. That changes the given tables of Seebeck coefficients and conductivities by 5% or less, with a coefficient's size taken as at least 86 μV/K and at most 500. Any that it changes by over 5%, or doesn't give, is null, as is an axis's coefficient wherever its conductivity is. So is any mass or power factor that rests on one, or itself changes by over 10%, or whose best doping isn't settled.", "The undoped values hang on the gap, and the coefficient above all on the assumption that electrons and holes have the same relaxation time. At 300 and 600 K they hold only for a perfect crystal, since a real one's defects can outnumber so few carriers.", "The highest power factor is sought among the dopings of 10¹⁷ to 10²¹ per cm³ that give the coefficient the carriers' own sign, and leave the Fermi level within 0.5 eV of the gap. At 300, 600 and 900 K it is still rising at one of those limits. At 300 and 600 K its coefficient is under 100 μV/K in size, so the carriers' own conduction of heat would leave a poor thermoelectric.", "The remaining notes are on the crystal's structure and ground state.", "Without spin–orbit coupling, a narrow gap in r²SCAN of a compound of Sb, Te, Hg or Tl can be too wide as well as too narrow."]}, "run_times": {"this_property": ["r²SCAN+SOC single point with band energies, 7 runs (10 atoms, 100 k-points): from 23 s (bands at 24 k-points) to 5.2 min (bands at 173 k-points) on 16 vCPUs, summing to 14 min.", "BoltzTraP2, band interpolation and Boltzmann transport, 3 runs (10 atoms, 26 bands): from 33 s to 52 s (both of those: 619 irreducible k-points) on 4 vCPUs (AMD EPYC), summing to 2.2 min.", "Together these used 4.0 vCPU-hours."]}}